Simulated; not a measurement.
{"formula": "K2NiZr2F12·6H2O", "space_group": "P2_1/c", "property": "band gap and magnetic moments under pressure", "method": {"name": "r²SCAN+U (U = 2.4 eV on Ni), from cells of slightly less and more volume with the shape and atoms relaxed, at 0 K", "program": "dft", "known_error": "In our tests of r²SCAN on nine mostly stiff crystals without moments, the gap's dE/d ln V was on average 1.0 eV from the measured one and its dE/dP 7 meV per GPa, though a soft crystal's error per GPa can be many times that, and those tests say nothing of a magnet's slopes."}, "notes": ["The remaining notes are on the crystal's structure and ground state.", "In our tests on five chlorides and bromides, the gap in r²SCAN with a U was up to 1.5 eV too narrow. We have tested no fluoride, whose gap may be several eV too narrow.", "r²SCAN+U can choose the wrong magnetic order, or give one to a crystal that really has none."], "caution": "Some of these results are doubtful; see the notes after them.", "structure": {"cell": {"a": 6.549, "b": 9.956, "c": 12.871, "beta": 113.65}, "sites": [["K", "4e", 0.3805, 0.2202, 0.4154], ["Ni", "2a", 0, 0, 0], ["Zr", "4e", 0.1879, 0.0147, 0.6479], ["O", "4e", 0.0841, 0.6172, 0.644], ["O", "4e", 0.1827, 0.6262, 0.4402], ["O", "4e", 0.2829, 0.1152, 0.0717], ["H", "4e", 0.0818, 0.6938, 0.3907], ["H", "4e", 0.1147, 0.5695, 0.7148], ["H", "4e", 0.1916, 0.6906, 0.66], ["H", "4e", 0.2375, 0.5734, 0.3926], ["H", "4e", 0.2672, 0.1814, 0.1242], ["H", "4e", 0.4141, 0.0613, 0.1167], ["F", "4e", 0.0324, 0.6166, 0.0054], ["F", "4e", 0.0782, 0.0328, 0.3176], ["F", "4e", 0.1568, 0.2126, 0.6901], ["F", "4e", 0.3489, 0.665, 0.1936], ["F", "4e", 0.3589, 0.0277, 0.8238], ["F", "4e", 0.4278, 0.0699, 0.6002]], "relaxed_in": "r²SCAN+U (U = 2.4 eV on Ni)", "starting_structure": "a measured one from the Crystallography Open Database"}, "values": {"gap_slope_with_pressure_meV_per_GPa": -44.8, "gap_slope_with_log_volume_eV": 1.21, "least_direct_gap_slope_with_log_volume_eV": 0.37, "log_moment_slope_with_log_volume": -0.01, "hydrostatic_bulk_modulus_GPa": 27.0}, "ground_state": {"method": "r²SCAN+U", "program": "dft", "energy_above_hull_meV_per_atom": 0, "band_gap_eV": 5.16, "magnetic_order": "ferromagnetic", "kind_of_order_is_decided_in_this_method": false}, "notes_on_the_results": {"notes": ["With 2% less and more volume (steps of 0.02 in ln V), and the shape and atoms relaxed, in the same magnetic order, the pressure changes by +0.58 and −0.50 GPa, which is a bulk modulus of 27.0 GPa. Each 1% of volume changes a by 0.49%, b by 0.20% and c by 0.17%, and the angles too.", "The r²SCAN+U gap changes by −22 meV when squeezed and by +26 meV when stretched, so dE/d ln V is 1.21 eV and dE/dP is −44.8 meV per GPa.", "The least direct gap changes by −6 meV when squeezed and by +9 meV when stretched, so its dE/d ln V is 0.37 eV and its dE/dP is −13.8 meV per GPa.", "The integral of the spin density's size, which is 0.06 μB per atom, changes by +0.03% when squeezed and by −0.03% when stretched, so d ln m/d ln V is −0.01. The net moment doesn't change.", "A slope of under 1 eV in the volume is within the method's error, so even its sign is unsure.", "The remaining notes are on the crystal's structure and ground state.", "The magnetic order is undecided, since the lowest states are too close to rank with confidence."]}, "run_times": {"this_property": ["r²SCAN+U relaxation in a fixed cell, 7 runs (70 atoms, 60 k-points, spin-polarised): from 1.8 min (4 steps) to 4.5 min (5 steps) on 16 vCPUs (Intel Xeon), summing to 23 min.", "r²SCAN+U single point with band energies, 3 runs (70 atoms, 60 k-points, spin-polarised): from 81 s (bands at 22 k-points) to 2.7 min (bands at 37 k-points) on 16 vCPUs (Intel Xeon), summing to 5.7 min.", "Together these used 7.7 vCPU-hours."]}}